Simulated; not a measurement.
{"series": "Exchange of Me in Ru(EtCp)Me(CO)2 with a co-reactant, in the gas", "what_changes": "the co-reactant", "about": "These values are gathered from the members' own records, and the series may have further members that aren't given here. A pair of members is compared in the methods that have both. The methods disagree on it if two put it in opposite orders, each by more than any stated margin, and it's otherwise too close to tell if one is within that margin. Signs are counted likewise. A percentage is null where the mean size is within the margin. Agreement between methods doesn't show that they're right.", "quantities": [{"quantity": "the reaction's enthalpy at 298 K, in kJ/mol", "methods_and_checks": ["Single points, in Gaussian bases, on PBE0-D3(BJ) structures, with shared vibrational and spin–orbit terms. CCSD(T) is in a triple-zeta basis, with MP2's correction to quadruple zeta. A member may never have been made. The check that follows covers only the members that are marked as within it. On 30 measured exchange enthalpies (nearly all the mean, per ligand, of replacing all of a centre's halides, methyls or hydrides with HF or water), ωB97M-V is off by a mean of 5 kJ/mol (11%), and passes the marks that were set beforehand."], "members": [{"member": "H2, which leaves H on the centre and gives H–Me", "ωB97M-V": -87.1, "PBE0-D3(BJ)": -87.9, "r²SCAN-D4": -83.2, "ωB97M(2)": -81.3, "CCSD(T)": -80.8}, {"member": "SiH4, which leaves H on the centre and gives SiH3–Me", "ωB97M-V": -70.4, "PBE0-D3(BJ)": -70.8, "r²SCAN-D4": -67.9, "ωB97M(2)": -63.0, "CCSD(T)": -63.1}, {"member": "NH3, which leaves NH2 on the centre and gives H–Me", "ωB97M-V": 15.2, "PBE0-D3(BJ)": 12.8, "r²SCAN-D4": 3.2, "ωB97M(2)": 12.0, "CCSD(T)": 13.6}], "agreement": {"margin": 4.0, "all methods": {"on_each_member's_sign": {"agree": 2, "disagree": 0, "too_close_to_tell": 1}, "on_each_pair's_order": {"agree": 3, "disagree": 0}}, "PBE0-D3(BJ) against ωB97M-V": {"on_each_member's_sign": {"agree": 3, "disagree": 0}, "on_each_pair's_order": {"agree": 3, "disagree": 0}, "mean_difference": -1.2, "mean_absolute_difference_as_percent_of_the_mean_size": 2.1, "mean_absolute_difference_in_changes_between_members_as_percent_of_their_mean_size": 2.0}, "r²SCAN-D4 against ωB97M-V": {"on_each_member's_sign": {"agree": 2, "disagree": 0, "too_close_to_tell": 1}, "on_each_pair's_order": {"agree": 3, "disagree": 0}, "mean_difference": -1.87, "mean_absolute_difference_as_percent_of_the_mean_size": 10.7, "mean_absolute_difference_in_changes_between_members_as_percent_of_their_mean_size": 15.5}, "ωB97M(2) against ωB97M-V": {"on_each_member's_sign": {"agree": 3, "disagree": 0}, "on_each_pair's_order": {"agree": 3, "disagree": 0}, "mean_difference": 3.33, "mean_absolute_difference_as_percent_of_the_mean_size": 9.5, "mean_absolute_difference_in_changes_between_members_as_percent_of_their_mean_size": 10.4}, "CCSD(T) against ωB97M-V": {"on_each_member's_sign": {"agree": 3, "disagree": 0}, "on_each_pair's_order": {"agree": 3, "disagree": 0}, "mean_difference": 4.0, "mean_absolute_difference_as_percent_of_the_mean_size": 8.8, "mean_absolute_difference_in_changes_between_members_as_percent_of_their_mean_size": 8.7}}}, {"quantity": "the saddle point's enthalpy over the separate reactants at 298 K, in kJ/mol", "methods_and_checks": ["Single points, in Gaussian bases, on PBE0-D3(BJ) structures, with shared vibrational and spin–orbit terms. CCSD(T) is in a triple-zeta basis, with MP2's correction to quadruple zeta. A member may never have been made. The check that follows covers only the members that are marked as within it. A check on 9 measured activation energies (of β-hydride elimination from alkyls of B, Al and Ga, and of the decay of SiH4, Si2H6 and GeH4) missed its marks, as only 5 gave a saddle in PBE0. With ωB97M-V added for such saddles, 9 of the same cases give one, and ωB97M-V is off by a mean of 10 kJ/mol (6.3%), and most on Si2H6, whose saddle lies under its products. Its changes between like molecules are 83% off, and too few are clear for a verdict. Any complex of the two reactants isn't calculated here. Where a Lewis acid meets a base such as NH3 or H2O, the barrier from their complex can be higher by 100 kJ/mol or more."], "members": [{"member": "H2, which leaves H on the centre and gives H–Me", "note": "Oxidative addition followed by reductive elimination, a common path on a centre with d electrons to spare, wasn't searched.", "ωB97M-V": 207.9, "PBE0-D3(BJ)": 185.5, "r²SCAN-D4": 180.4, "ωB97M(2)": 213.9, "CCSD(T)": 211.2}, {"member": "SiH4, which leaves H on the centre and gives SiH3–Me", "note": "Oxidative addition followed by reductive elimination, a common path on a centre with d electrons to spare, wasn't searched.", "ωB97M-V": 223.2, "PBE0-D3(BJ)": 204.8, "r²SCAN-D4": 197.6, "ωB97M(2)": 229.7, "CCSD(T)": 226.1}, {"member": "NH3, which leaves NH2 on the centre and gives H–Me", "ωB97M-V": 243.8, "PBE0-D3(BJ)": 219.6, "r²SCAN-D4": 201.0, "ωB97M(2)": 244.9, "CCSD(T)": 242.7}], "agreement": {"margin": 4.0, "all methods": {"on_each_member's_sign": {"agree": 3, "disagree": 0}, "on_each_pair's_order": {"agree": 2, "disagree": 0, "too_close_to_tell": 1}}, "PBE0-D3(BJ) against ωB97M-V": {"on_each_member's_sign": {"agree": 3, "disagree": 0}, "on_each_pair's_order": {"agree": 3, "disagree": 0}, "mean_difference": -21.7, "mean_absolute_difference_as_percent_of_the_mean_size": 9.6, "mean_absolute_difference_in_changes_between_members_as_percent_of_their_mean_size": 16.2}, "r²SCAN-D4 against ωB97M-V": {"on_each_member's_sign": {"agree": 3, "disagree": 0}, "on_each_pair's_order": {"agree": 2, "disagree": 0, "too_close_to_tell": 1}, "mean_difference": -32.0, "mean_absolute_difference_as_percent_of_the_mean_size": 14.2, "mean_absolute_difference_in_changes_between_members_as_percent_of_their_mean_size": 47.9}, "ωB97M(2) against ωB97M-V": {"on_each_member's_sign": {"agree": 3, "disagree": 0}, "on_each_pair's_order": {"agree": 3, "disagree": 0}, "mean_difference": 4.53, "mean_absolute_difference_as_percent_of_the_mean_size": 2.0, "mean_absolute_difference_in_changes_between_members_as_percent_of_their_mean_size": 15.0}, "CCSD(T) against ωB97M-V": {"on_each_member's_sign": {"agree": 3, "disagree": 0}, "on_each_pair's_order": {"agree": 3, "disagree": 0}, "mean_difference": 1.7, "mean_absolute_difference_as_percent_of_the_mean_size": 1.1, "mean_absolute_difference_in_changes_between_members_as_percent_of_their_mean_size": 12.3}}}]}